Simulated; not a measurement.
{"formula": "CrFe2Pd9", "space_group": "P4/mmm", "property": "Bader charges", "method": {"name": "r²SCAN, with Bader's analysis of the density", "program": "our DFT code", "known_error": "In our tests on over 100 crystals, our DFT code's and VASP's mean charges of an element differed by 0.01 e in the median, and by about 0.3 e at most, in perchlorates, where our DFT code's match a calculation with all the electrons."}, "notes": ["Sites are numbered by element in the order of the structure's list, and are given only where an element's atoms differ by 0.05 e or more.", "A Bader charge is not an oxidation state: in a salt it's usually smaller, and in an alloy it also counts how the atoms share the space.", "Our own script averages the atoms' charges, and gives any maximum of the density on a bond between two like atoms of a non-metal or metalloid to those atoms.", "Electrons between the atoms, as in an electride, count as an atom's unless the density has a maximum there.", "The remaining notes are on the crystal's structure and ground state.", "r²SCAN puts the magnetic metals Cr, Fe and Co too low in energy beside many of their compounds, so one that has been made can seem unstable, most of all where that element is among its competing phases.", "r²SCAN can give a metal moments that are too large, or that the real one lacks, and can choose the wrong order."], "caution": "The crystal's structure or ground state is in some doubt; see the notes after the results.", "values": {"mean_charges_e": {"Cr": 1.0, "Fe": 0.85, "Pd": -0.3}, "charges_of_unlike_sites_e": {"Pd1": -0.38, "Pd2": -0.28, "Pd3": -0.26, "Pd4": -0.31}, "mean_basin_volumes_Å3": {"Cr": 10.9, "Fe": 10.7, "Pd": 15.8}}, "structure": {"cell": {"a": 3.876, "c": 11.608}, "sites": [["Cr", "1a", 0, 0, 0], ["Fe", "2g", 0, 0, 0.3333], ["Pd", "1c", 0.5, 0.5, 0], ["Pd", "2e", 0, 0.5, 0.5], ["Pd", "2h", 0.5, 0.5, 0.3351], ["Pd", "4i", 0, 0.5, 0.1715]], "relaxed_in": "r²SCAN", "starting_structure": "a calculated one from the Alexandria database"}, "ground_state": {"method": "r²SCAN", "program": "our DFT code", "energy_above_hull_meV_per_atom": 16, "magnetic_order": "ferrimagnetic", "kind_of_order_is_decided_in_this_method": false}, "notes_on_the_results": {"notes": ["The remaining notes are on the crystal's structure and ground state.", "The magnetic order is undecided, since the lowest states are too close to rank with confidence."]}, "run_times": {"this_property": ["Our DFT code, r²SCAN single point with Bader charges (12 atoms, 486 k-points, spin-polarised): 40 s on 16 vCPUs (AMD EPYC)."]}}